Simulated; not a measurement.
{"step": "CHCHCH* → C2H2* + CH*", "face": "TaSi₂(10-12)", "about": "Part of a network of reactions for the thermal atomic layer deposition of TaSi2 on itself. The slab was cut from the crystal at rev-vdW-DF2's lattice (a = 4.800, c = 6.586 Å), and is 7.6 Å thick, with its lowest 52% of atoms held and Si outermost. In rev-vdW-DF2 it had the lowest surface energy of 24 endings of 6 low-index faces that aren't polar, each in its smallest cell, at chemical potentials midway between those of the film's equilibria with its two neighbouring solids. In rev-vdW-DF2's tests of this slab with Cl, CO and an adatom, a finer k-mesh than the energies' moved an energy of adsorption by up to 0.009 eV (0.6%), a wider cell (where the site was the same) by 0.01 eV (0.7%), and more held layers by 0.06 eV (3.8%), where the percentages are of those energies' mean size.", "method": "Plane-wave PAW DFT in our DFT code. rev-vdW-DF2 made the structures and vibrations, from starts that learned potentials proposed, and r²SCAN+rVV10, optB88-vdW and RPBE are single points on those structures. optB88-vdW is close kin to rev-vdW-DF2, so their agreement shows little, and RPBE has no dispersion, so it binds large fragments too weakly. A star marks what is adsorbed. Each fragment is alone in its cell on a clean face, where a film that grows is crowded and rough. Energies are electronic, with no zero-point energy unless they say so. The slab is Ta27Si60, with its lowest 45 atoms held, in a cell of 1.53 nm² by 22.5 Å, with a dipole correction. Its k-mesh is 2×2 shifted for structures and 3×3 shifted for energies, which are extrapolated from a Gaussian smearing of 0.2 eV. Each energy had a search for lower electronic states. rev-vdW-DF2's also tested for a magnet, and the other methods have spin only where it found one. Wavenumbers are with the slab held still, so by the reduced mass the stretch of a bond to one of its atoms is too low, by up to about half where that atom is much the lighter. Reactants and products are each at their lowest found, and apart, from runs that aren't among those timed here. Atoms count as bonded within 1.22 times the sum of their covalent radii plus 0.1 Å, and hollows of different stacking aren't told apart.", "search": "The learned potential PET-MAD began 18 scans and 40 guesses with the bonds half made, and refined the lowest, which it also tried at 24 other places. Another learned potential climbed from 32 copies of the lowest tops. DFT tried 2 of the lowest paths, and a lower one may exist. Moves between sites and conformers are taken to be faster than the step. One calculator jumped between all these structures, which is the likely cause of any warning on its trajectory's energy.", "known_errors": ["Against 15 barriers of small molecules on Ru, Rh, Ir and NiAl, derived from measurements (three are those of functionals that match molecular beams, one of them RPBE), the mean absolute error was 0.41 eV (46% of the mean size) in rev-vdW-DF2, 0.50 (55%) in r²SCAN+rVV10, 0.35 (39%) in optB88-vdW and 0.16 (18%) in RPBE. On average rev-vdW-DF2 put the 7 from the gas 0.56 eV (77%) too low, the 5 splittings on the surface 0.29 eV (31%) too low and the 3 recombinations 0.28 eV (22%) too high. In rev-vdW-DF2, 29 differences between them of over 0.2 eV (0.87 on average) were 58% off, and 86% had the right sign. So rev-vdW-DF2 missed our pass mark (0.2 eV and 25%, with differences under 50% off and 85% right in sign). RPBE met it. Trends between faces are barely tested. No measured case had a halogen, a precursor or a large ligand, or was on Mo or a silicide.", "A random 162 steps were searched again on PET-MAD alone, about three times as hard and from another seed. In rev-vdW-DF2 its top was over 0.1 eV lower (about 14% of a typical barrier) in 24, and that much higher in 11. Only 10 of the lower ones were converged saddles that lead to the products, and those were at most 0.5 eV lower.", "As a test of the program alone, VASP made r²SCAN+rVV10 single points on the same structures for 1099 steps of smaller fragments without spin. Its barriers differed from our DFT code's by a mean 0.004 eV (0.6% of their mean size), and by at most 0.03."], "outcome": "The top is a saddle that was converged on DFT's forces, with a negative curvature along its mode. DFT relaxations from its two sides gave the structures before and after it. Those could stop at 0.05 eV/Å, so either may be a shelf and no true minimum.", "top_above_the_reactants_eV": {"rev-vdW-DF2": 0.89, "r²SCAN+rVV10": 1.04, "optB88-vdW": 0.87, "RPBE": 1.09, "range": "0.22 eV, 23% of their mean size (0.17 eV without RPBE)"}, "reaction_energy_eV": {"rev-vdW-DF2": 0.25, "r²SCAN+rVV10": 0.33, "optB88-vdW": 0.21, "RPBE": 0.34, "range": "0.13 eV, 46% of their mean size (0.12 eV without RPBE)", "signs": "agree"}, "rates": {"about": "By transition-state theory, at kT/h over the highest in free energy of the top and the two sides, with no tunnelling, diffusion or count of equivalent paths. Where two fragments meet, a constant is per site, and is to be multiplied by both coverages. The adsorbate's atoms vibrate harmonically on a rigid slab, with imaginary modes and those under 50 cm⁻¹ raised to that, which understates the entropy of what is loosely bound.", "°C": [200, 300, 400], "forward": {"rev-vdW-DF2_zero_point_change_to_the_top_eV": -0.1, "rev-vdW-DF2_prefactor_over_the_top_at_300_°C_per_s": "6.1e+12", "log10_rate_constant_per_s": {"rev-vdW-DF2": [4.3, 5.8, 6.9], "r²SCAN+rVV10": [2.6, 4.5, 5.7], "optB88-vdW": [4.5, 6.0, 7.1], "RPBE": [2.1, 4.0, 5.4], "range": [2.4, 2.0, 1.7], "range_without_RPBE": [1.9, 1.5, 1.4]}}, "backward": {"rev-vdW-DF2_zero_point_change_to_the_top_eV": -0.01, "rev-vdW-DF2_prefactor_over_the_top_at_300_°C_per_s": "5.7e+12", "log10_rate_constant_per_s": {"rev-vdW-DF2": [6.1, 7.3, 8.1], "r²SCAN+rVV10": [5.2, 6.6, 7.5], "optB88-vdW": [5.9, 7.1, 8.0], "RPBE": [4.9, 6.3, 7.3], "range": [1.2, 1.0, 0.8], "range_without_RPBE": [0.9, 0.7, 0.6]}}}, "in_rev-vdW-DF2": {"apart": {"CHCHCH*": "C to 1 Si and 1 Ta (×2); C to 1 Ta", "CH*": "C to 2 Si and 1 Ta", "C2H2*": "C to 1 Si and 1 Ta (×2)"}, "along_the_path": {"before": {"eV_against_the_top_on_the_structures_mesh": -0.59, "parting_C3–C5_Å": 1.44, "bonded": "C to 1 Si and 1 Ta (×2)"}, "top": {"eV_against_the_top_on_the_structures_mesh": 0.0, "parting_C3–C5_Å": 2.0, "bonded": "C to 1 Si and 1 Ta; C to 2 Ta; C to 2 Si and 1 Ta"}, "after": {"eV_against_the_top_on_the_structures_mesh": -0.13, "parting_C3–C5_Å": 2.53, "bonded": "C to 1 Si and 1 Ta; C to 2 Ta; C to 2 Si and 1 Ta"}}, "at_the_top": {"bonds_to_the_slab_Å": {"C1–Si(s)": [1.87], "C1–Ta(s)": [2.31], "C3–Ta(s)": [2.34, 2.37], "C5–Si(s)": [1.88, 1.97], "C5–Ta(s)": [2.33]}, "own_bonds_Å": {"C1–H2": 1.1, "C1–C3": 1.44, "C3–H4": 1.1, "C5–H6": 1.1}, "bader_charge_e": -2.76, "bader_charges_e": {"C1": -0.96, "H2": 0.04, "C3": -0.46, "H4": 0.03, "C5": -1.5, "H6": 0.09}, "work_function_eV": {"clean": 4.94, "with_it": 4.61}, "d_band_centre_of_the_bonded_atoms_when_clean_eV": 0.59, "largest_move_of_a_slab_atom_Å": 1.36, "wavenumbers_cm-1": "259i 284 349 397 433 523 587 613 741 821 895 959 1077 1118 1209 2968 3023 3025", "structure_Å": "C1 0.00 0.00 0.66; H2 0.37 -0.28 1.65; C3 -1.35 -0.38 0.32; H4 -1.81 -1.00 1.10; C5 -2.65 1.14 0.33; H6 -2.47 1.18 1.41; Ta(s) 0.18 -1.35 -1.21; Si(s) 0.98 1.21 -0.37; Ta(s) -2.77 -0.26 -1.53; Si(s) -1.94 2.56 -0.68; Si(s) -4.59 1.05 0.06"}}, "notes_on_the_results": {"doubts": ["The top moves an atom of the slab by 1.36 Å, so it doesn't simply lie on the face as that was cut."]}, "run_times": ["a search for a fragment's poses with the learned potential PET-MAD (93 atoms): 459 s on 16 vCPUs (AMD EPYC).", "a search for a step's saddles with the learned potential PET-MAD (93 atoms): 1,801 s on 16 vCPUs (Intel Xeon).", "rev-vdW-DF2 search for a saddle and its ends in our DFT code, with the learned potential PET-MAD choosing the steps (93 atoms): 2,010 s on 16 vCPUs (Intel Xeon).", "rev-vdW-DF2 relaxation of a slab in our DFT code (87 atoms): 36 s on 16 vCPUs (AMD EPYC).", "rev-vdW-DF2 single point on a slab in our DFT code, with a search for lower electronic states, 3 runs (87 to 93 atoms): 24 to 1,217 s each on 16 vCPUs (AMD EPYC, Intel Xeon).", "r²SCAN+rVV10 single point on a slab in our DFT code, with a search for lower electronic states, 2 runs (87 to 93 atoms): 109 to 316 s each on 16 vCPUs (AMD EPYC, Intel Xeon).", "optB88-vdW single point on a slab in our DFT code, with a search for lower electronic states, 2 runs (87 to 93 atoms): 45 to 100 s each on 16 vCPUs (AMD EPYC, Intel Xeon).", "RPBE single point on a slab in our DFT code, with a search for lower electronic states, 2 runs (87 to 93 atoms): 39 to 79 s each on 16 vCPUs (AMD EPYC, Intel Xeon).", "searches for saddles and their ends with a learned potential, and not DFT (93 atoms): 24 s on one shared H100.", "rev-vdW-DF2 force constants of an adsorbate by finite differences in our DFT code (93 atoms): 1,849 s on 16 vCPUs (Intel Xeon)."]}